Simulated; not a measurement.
{"formula": "TiOBr", "space_group": "Pmmn", "property": "magnetic ground state among collinear orders", "method": {"name": "r²SCAN+U+rVV10 (U = 1.4 eV on Ti)", "program": "dft", "known_error": "On oxides and halides with a U in our tests, it told rightly whether a magnet has a net moment or is an antiferromagnet in 158 of 184, missed measured ordered moments by 0.3 μB on average, and gave an order to 10 of 11 that really have none. Its competing phases and elements may have used one too. Put on one zero, their energies agreed within 0.13 meV per atom in nine of ten, but about one magnetic run in fifty ended in another state."}, "notes": ["The moments are spins alone, and a site's is that within a sphere whose radius is about 0.4 of its atom's shortest bond.", "A U can give moments to a compound with one d electron that really has none, as it does the metal SrVO₃, and VO₂, whose ions really pair."], "caution": "Some of these results are doubtful; see the notes after them.", "structure": {"origin_choice": 2, "cell": {"a": 3.522, "b": 3.777, "c": 8.504}, "sites": [["Ti", "2a", 0.25, 0.25, 0.1107], ["O", "2b", 0.25, 0.75, 0.0495], ["Br", "2b", 0.25, 0.75, 0.6705]], "relaxed_in": "r²SCAN+U+rVV10 (U = 1.4 eV on Ti)", "starting_structure": "a measured one from the Crystallography Open Database"}, "values": {"magnetic_order": "antiferromagnetic", "kind_of_order_is_decided_in_this_method": true, "net_moment_μB_per_formula_unit": 0.0, "site_moments_μB": {"Ti": [0.68, -0.68]}, "list_of_orders": [{"order": "the ground state's order (spins opposed in half of the Ti–Ti pairs at 3.19 Å, all at 3.55 Å, none at 3.78 Å, half at 7.09 Å and none at 7.11 Å)", "energy_meV_per_magnetic_atom": -3.0}, {"order": "spins opposed in half of the Ti–Ti pairs at 3.19 Å, all at 3.55 Å, all at 3.78 Å, half at 7.09 Å and none at 7.11 Å", "energy_meV_per_magnetic_atom": -1.9}, {"order": "spins opposed in half of the Ti–Ti pairs at 3.19 Å, half at 3.55 Å, none at 3.78 Å, half at 7.09 Å and none at 7.11 Å", "energy_meV_per_magnetic_atom": -0.4}, {"order": "parallel spins", "energy_meV_per_magnetic_atom": 0}]}, "ground_state": {"method": "r²SCAN+U+rVV10", "program": "dft", "energy_above_hull_meV_per_atom": 0}, "notes_on_the_results": {"notes": ["By their coarse meshes of k-points, the list's energies can be several meV off.", "The crystal's relaxation began in space group P2_1/m with 12 atoms in the primitive cell, and ended within 0.03 Å of the higher symmetry of space group Pmmn.", "Spins are opposed in half of the Ti–Ti pairs at 3.20 Å and in all at 3.52 Å. The spins form alternating (1 0 −2) layers, 2.7 Å apart. The pairs that O bridges at over 140° are Ti–O–Ti at 3.78 Å (149°), all parallel.", "This is the lowest state found from ten collinear starts. The list's distances and energies, per Ti, are from rougher runs with fewer k-points, on the structure relaxed from parallel spins. With the two compared states relaxed and with the full k-points, this state lies 5.4 meV per Ti below parallel spins. The list leaves out further states, from 0.0 up.", "The electrons with a U may settle in several states, and this is the lowest that a search found in this cell. A run that starts from free atoms' orbitals, with high parallel spins, ends instead in a metal. That lies 13 meV per atom above the lowest state that a search of the orbitals finds, with both on a starting guess that a learned potential had relaxed and DFT hadn't."]}}